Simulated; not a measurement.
{"formula": "Rb4La3CeS8", "space_group": "R-3m", "property": "band gap", "method": {"name": "HSE06, without phonons or spin–orbit coupling", "program": "dft", "known_error": "We have no test on such magnets, and in our tests on 44 magnetic insulators of 3d metals HSE06 missed the measured gap by 0.7 eV on average."}, "notes": ["Whether the gap is direct is left open, since the calculated cell is nearly 4 copies of a smaller one, whose bands it folds together.", "The remaining notes are on the crystal's structure and ground state.", "r²SCAN leaves the 4f electron of trivalent Ce at the Fermi level, which can make an insulator a metal. A partly filled 4f shell has several states in r²SCAN, and a calculation can end in one that is up to 0.1 eV per atom above the lowest.", "r²SCAN+rVV10 can choose the wrong magnetic order, or give one to a crystal that really has none."], "caution": "The crystal's structure or ground state is in some doubt; see the notes after the results.", "structure": {"cell": {"a": 8.566, "c": 22.802}, "sites": [["Rb", "3a", 0, 0, 0], ["Rb", "9e", 0.5, 0, 0], ["La", "9d", 0.5, 0, 0.5], ["Ce", "3b", 0, 0, 0.5], ["S", "6c", 0, 0, 0.2337], ["S", "18h", 0.1654, 0.8346, 0.5667]], "relaxed_in": "r²SCAN+rVV10", "starting_structure": "a calculated one from the Alexandria database"}, "values": {"band_gap_eV": 3.07, "gap_type": null, "least_direct_gap_eV": null}, "ground_state": {"method": "r²SCAN+rVV10", "program": "dft", "energy_above_hull_meV_per_atom": 0, "band_gap_eV": 0.91, "magnetic_order": "ferromagnetic", "kind_of_order_is_decided_in_this_method": false}, "notes_on_the_results": {"notes": ["The remaining notes are on the crystal's structure and ground state.", "The magnetic order is undecided, since the lowest states are too close to rank with confidence. The spins lie 8.6 Å or more apart and hardly couple, so they would be paramagnetic at all but the lowest temperatures."]}, "run_times": {"this_property": ["HSE06 single point with band energies (16 atoms, 16 k-points, bands at 3 k-points, spin-polarised): 3.5 min on 16 vCPUs (AMD EPYC)."]}}